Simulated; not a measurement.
{"formula": "Cd2Zn2TeSe3", "space_group": "C2", "property": "relaxed structure and formation energy", "method": {"name": "r²SCAN+rVV10", "program": "dft", "known_error": "On compounds with a large volume per atom in our tests, it missed measured formation enthalpies by 0.06 eV per atom and volumes by 1.7% on average. Its competing phases and elements may have used one too. Put on one zero, their energies agreed within 0.13 meV per atom in nine of ten, but about one magnetic run in fifty ended in another state."}, "notes": ["A learned potential took the relaxation's first steps, and DFT finished it. No distortion of lower symmetry was looked for, except any that an order of spins or orbitals brings, so the crystal may be unstable against one.", "The values with spin–orbit coupling rest on a further run, with no atom moved. All the others leave it out.", "The hull is built from a list of measured and predicted phases of these elements, in the same method. Most of those were relaxed by a learned potential and then loosely by DFT, which in a few left the potential's cell as it was.", "A label such as Se1 counts that element's sites, in the structure's order.", "Our list of phases has no other structure of this formula, so none was compared.", "The gap in r²SCAN+rVV10 is typically 20 to 30% too narrow, by our tests.", "With spin–orbit coupling a gap in r²SCAN+rVV10 is usually too narrow, so it needn't be nearer the real one than the gap without."], "values": {"formation_energy_eV_per_atom": -0.7, "energy_above_hull_meV_per_atom": 25, "cohesive_energy_eV_per_atom": 2.78, "band_gap_eV": 1.27, "gap_is_direct": true, "least_direct_gap_eV": 1.27, "density_g_per_cm3": 5.62, "volume_Å3_per_atom": 26.61, "magnetic_order": "none", "formation_energy_with_spin_orbit_eV_per_atom": -0.696, "band_gap_with_spin_orbit_eV": 1.13, "least_direct_gap_with_spin_orbit_eV": 1.13, "dimensions_of_bonding": 3, "is_polar": true, "nearest_neighbours_Å": {"Zn–Se": 2.45, "Zn–Te": 2.61, "Cd–Se": 2.64}, "neighbours": {"Cd": "3 Se (1 at 2.64 and 2 at 2.66 Å) and 1 Te at 2.79 Å [CdSe₃Te tetrahedron, angles 105 to 115°]", "Zn": "3 Se (1 at 2.45 and 2 at 2.46 Å) and 1 Te at 2.61 Å [ZnSe₃Te tetrahedron, angles 105 to 113°]", "Te": "2 Zn at 2.61 Å and 2 Cd at 2.79 Å", "Se1": "2 Zn at 2.45 Å and 2 Cd at 2.64 Å", "Se2": "2 Zn at 2.46 Å and 2 Cd at 2.66 Å"}, "lowest_mixture_of_other_formulas": [{"formula": "ZnSe", "space_group": "F-43m", "share_of_atoms": 0.5, "formation_energy_eV_per_atom": -0.828, "structure_is_from": "the Materials Project"}, {"formula": "CdSe", "space_group": "P6_3mc", "share_of_atoms": 0.25, "formation_energy_eV_per_atom": -0.726, "structure_is_from": "the Materials Project"}, {"formula": "CdTe", "space_group": "F-43m", "share_of_atoms": 0.25, "formation_energy_eV_per_atom": -0.517, "structure_is_from": "the Materials Project"}], "energy_above_that_mixture_meV_per_atom": 25}, "structure": {"cell": {"a": 13.194, "b": 6.001, "c": 6.009, "beta": 116.52}, "sites": [["Cd", "4c", 0.1294, 0, 0.869], ["Zn", "4c", 0.1299, 0.5229, 0.3917], ["Te", "2a", 0, 0.2897, 0], ["Se", "2b", 0, 0.7364, 0.5], ["Se", "4c", 0.2499, 0.2645, 0.7224]], "relaxed_in": "r²SCAN+rVV10", "before_relaxation": {"source": "a calculated one from the Open Quantum Materials Database", "space_group": "C2", "cell": {"a": 13.437, "b": 6.083, "c": 6.087, "beta": 116.59}, "sites": [["Cd", "4c", 0.1292, 0, 0.8695], ["Zn", "4c", 0.1302, 0.5213, 0.3919], ["Te", "2a", 0, 0.2878, 0], ["Se", "2b", 0, 0.7352, 0.5], ["Se", "4c", 0.25, 0.2618, 0.7232]]}}, "notes_on_the_results": {"notes": ["Through its 1 Te and 3 Se, Cd shares corners with 4 Cd (Cd–Se/Te–Cd 102 to 106°) and 8 Zn. Through its 1 Te and 3 Se, Zn shares corners with 8 Cd and 4 Zn (Zn–Se/Te–Zn 114 to 117°).", "The formation energy is relative to hcp Cd, hcp Zn, trigonal Te and trigonal Se.", "No moments survive from a start with parallel spins.", "The band gap is direct, at Γ."]}, "run_times": {"relaxation_and_ground_state": ["The learned potential PET-MAD, first guess at the structure, which DFT may not use (8 atoms): 19 s on 4 vCPUs (Intel Xeon).", "r²SCAN+rVV10 single point, 3 runs (8 atoms): from 11 s (32 k-points) to 22 s (200 k-points) on 4 vCPUs (AMD EPYC), summing to 50 s.", "r²SCAN+rVV10 relaxation (8 atoms, 50 k-points, 5 steps): 16 s on 4 vCPUs (AMD EPYC).", "r²SCAN+rVV10 single point with band energies (8 atoms, 48 k-points, bands at 106 k-points): 13 s on 16 vCPUs (AMD EPYC).", "r²SCAN+rVV10 single point with band energies (8 atoms, 48 k-points, bands at 5 k-points): 13 s on 4 vCPUs (AMD EPYC).", "r²SCAN+rVV10+SOC single point with band energies, 2 runs (8 atoms, 32 k-points): 12 s (bands at 10 k-points) and 18 s (with a search for the band edges over many further k-points) on 16 vCPUs (AMD EPYC).", "Together these used 18 vCPU-minutes."]}}